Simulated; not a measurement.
{"material": "amorphous P₀.₈Hf₀.₂O₁.₇₅N₀.₄₄ on 3C-SiC", "family": "amorphous insulators on silicon, germanium and other cubic channels", "design": {"channel": "3C-SiC", "host": "P", "guest": "Hf", "share": 0.2, "nitrogen": 0.2}, "what": "one periodic stack of amorphous P₀.₈Hf₀.₂O₁.₇₅N₀.₄₄ and 3C-SiC(001), with two interfaces", "formula": "Hf6C60N16O68P24Si70", "method": "A stack is periodic, with two abrupt interfaces on 3C-SiC(001), and has no native oxide, interlayer, hydrogen or fixed charge. Both of the channel's faces end in Si. The insulator has just enough extra anions to take the electrons of the faces' cut bonds. The insulator was melted and quenched between the faces by the learned potential PET-MAD, with every mass set to 25 u, under restraints that keep the channel whole, its back bonds free of anions, the anions apart and the film unpolarised. Then r²SCAN relaxed it for up to about eight steps at one k-point, with the channel's inner planes held, and lined up the two sides by the potentials at their atoms. The insulator's edges are medians over 4 cells of the glass alone, which PET-MAD quenched and r²SCAN relaxed. They are from PBE0 with 1/ε∞ of exact exchange, in one snapshot of PET-MAD's zero-point and 300 K vibrations. The channel's edges are HSE06's at r²SCAN's lattice, with the valence edge raised as spin–orbit coupling raises r²SCAN's. The code is our DFT code, but for the channel's lattice and spin–orbit shift and the glass's ε∞, which are VASP's.", "check_against_measurements": {"summary": "This method failed its check, against internal photoemission from one group on 12 channels and photoemission from seven groups on silicon. Between channels, a change in the insulator's conduction edge over the channel's valence edge was 0.68 eV off (root mean square), where 0.5 was allowed and predicting no change gives 0.70. A change of insulator was 0.69 eV off for electrons, against 0.64, and 0.87 for holes, against 0.92. Without silica, both were about twice as far off as predicting no change. Against internal photoemission, the conduction edges of insulators other than silica lay 0.5 eV too low on silicon, on average, and 0.5 eV too high on germanium. Barriers for holes were 0.7 eV too high on average, and Al₂O₃'s and HfO₂'s on silicon 0.9 to 2.3 eV too high. Nine of the alloy channels weren't compared, SiGe among them. The channel's gap, which the barrier for electrons subtracts, is unchecked, as are the density, the permittivity and the bonds.", "properties": {}}, "caveats": ["The potential feels no long-range field, and it sets where the ions near the interface end up, and so the interface's dipole. Melting eight pairs again in r²SCAN moved their mean barriers by up to 0.7 eV, and the standard errors leave that out.", "A stack has a gap if r²SCAN gives it over 0.3 eV at its one k-point. The others are averaged in, and the mean is unsound if they are the majority.", "By our own rule, a cell is partly crystallised if its cations' strongest Bragg peak is over half a perfect crystal's. Glassy ones have 0.15 to 0.4 of it, and some lie between.", "The hybrid's gaps of these glasses can miss those of real films by about 2 eV either way. Silica's is 9.9 eV against a measured 8.9 (Afanas'ev and Stesmans, 2000)."], "this_stack": {"electron_barrier_ev": null, "hole_barrier_ev": null, "r2scan_gap_at_one_k_point_ev": 0.006}, "mean_of_all_stacks": {"electron_barrier_ev": null, "hole_barrier_ev": null, "percent_with_a_gap": 10.0}, "partly_crystallised": false, "strongest_bragg_peak_of_the_cations": 0.277, "mean_atom_of_the_channel_faces": {"bonds_to_insulator_anions": 2.1, "bonds_to_insulator_cations": 0.0, "bonds_along_the_face": 0.0, "share_with_under_four_bonds": 0.0}, "largest_force_left_ev_angstrom": 0.24, "quench_ps": 13.8, "structure_from_learned_potential": {"lattice_angstrom": [[8.708, 4.354, 0.0], [-4.354, 8.708, 0.0], [0.0, 0.0, 37.022]], "sites_fractional": [["Si", 0.0319, 0.9974, 0.3547], ["Si", 0.3121, 0.106, 0.3499], ["Si", 0.1909, 0.4023, 0.3515], ["Si", 0.4752, 0.4926, 0.3497], ["Si", 0.3968, 0.8021, 0.3473], ["Si", 0.6709, 0.9046, 0.3529], ["Si", 0.5963, 0.2025, 0.3505], ["Si", 0.9031, 0.2982, 0.353], ["Si", 0.7521, 0.6037, 0.3603], ["Si", 0.1055, 0.7207, 0.3597], ["C", 0.249, 0.2532, 0.3225], ["C", 0.3511, 0.9548, 0.3205], ["C", 0.4441, 0.6474, 0.3212], ["C", 0.5441, 0.3487, 0.322], ["C", 0.6461, 0.0515, 0.322], ["C", 0.7452, 0.7535, 0.3274], ["C", 0.8423, 0.4566, 0.3282], ["C", 0.9532, 0.1448, 0.3252], ["C", 0.054, 0.851, 0.3221], ["C", 0.1418, 0.5579, 0.3256], ["Si", 0.0998, 0.1987, 0.2939], ["Si", 0.1997, 0.8998, 0.2927], ["Si", 0.2914, 0.6001, 0.2938], ["Si", 0.397, 0.2993, 0.2927], ["Si", 0.5001, 0.0013, 0.2922], ["Si", 0.5981, 0.6989, 0.2939], ["Si", 0.698, 0.4018, 0.2948], ["Si", 0.8023, 0.0979, 0.2946], ["Si", 0.9005, 0.8004, 0.2954], ["Si", 0.9952, 0.5052, 0.2962], ["C", 0.15, 0.05, 0.2646], ["C", 0.45, 0.15, 0.2646], ["C", 0.35, 0.45, 0.2646], ["C", 0.65, 0.55, 0.2646], ["C", 0.55, 0.85, 0.2646], ["C", 0.85, 0.95, 0.2646], ["C", 0.75, 0.25, 0.2646], ["C", 0.05, 0.35, 0.2646], ["C", 0.95, 0.65, 0.2646], ["C", 0.25, 0.75, 0.2646], ["Si", 0.0, 0.0, 0.2352], ["Si", 0.3, 0.1, 0.2352], ["Si", 0.2, 0.4, 0.2352], ["Si", 0.5, 0.5, 0.2352], ["Si", 0.4, 0.8, 0.2352], ["Si", 0.7, 0.9, 0.2352], ["Si", 0.6, 0.2, 0.2352], ["Si", 0.9, 0.3, 0.2352], ["Si", 0.8, 0.6, 0.2352], ["Si", 0.1, 0.7, 0.2352], ["C", 0.25, 0.25, 0.2058], ["C", 0.35, 0.95, 0.2058], ["C", 0.45, 0.65, 0.2058], ["C", 0.55, 0.35, 0.2058], ["C", 0.65, 0.05, 0.2058], ["C", 0.75, 0.75, 0.2058], ["C", 0.85, 0.45, 0.2058], ["C", 0.95, 0.15, 0.2058], ["C", 0.05, 0.85, 0.2058], ["C", 0.15, 0.55, 0.2058], ["Si", 0.1, 0.2, 0.1764], ["Si", 0.2, 0.9, 0.1764], ["Si", 0.3, 0.6, 0.1764], ["Si", 0.4, 0.3, 0.1764], ["Si", 0.5, 1.0, 0.1764], ["Si", 0.6, 0.7, 0.1764], ["Si", 0.7, 0.4, 0.1764], ["Si", 0.8, 0.1, 0.1764], ["Si", 0.9, 0.8, 0.1764], ["Si", 1.0, 0.5, 0.1764], ["C", 0.15, 0.05, 0.147], ["C", 0.45, 0.15, 0.147], ["C", 0.35, 0.45, 0.147], ["C", 0.65, 0.55, 0.147], ["C", 0.55, 0.85, 0.147], ["C", 0.85, 0.95, 0.147], ["C", 0.75, 0.25, 0.147], ["C", 0.05, 0.35, 0.147], ["C", 0.95, 0.65, 0.147], ["C", 0.25, 0.75, 0.147], ["Si", 0.0, 0.0, 0.1176], ["Si", 0.3, 0.1, 0.1176], ["Si", 0.2, 0.4, 0.1176], ["Si", 0.5, 0.5, 0.1176], ["Si", 0.4, 0.8, 0.1176], ["Si", 0.7, 0.9, 0.1176], ["Si", 0.6, 0.2, 0.1176], ["Si", 0.9, 0.3, 0.1176], ["Si", 0.8, 0.6, 0.1176], ["Si", 0.1, 0.7, 0.1176], ["C", 0.25, 0.25, 0.0882], ["C", 0.35, 0.95, 0.0882], ["C", 0.45, 0.65, 0.0882], ["C", 0.55, 0.35, 0.0882], ["C", 0.65, 0.05, 0.0882], ["C", 0.75, 0.75, 0.0882], ["C", 0.85, 0.45, 0.0882], ["C", 0.95, 0.15, 0.0882], ["C", 0.05, 0.85, 0.0882], ["C", 0.15, 0.55, 0.0882], ["Si", 0.0998, 0.2008, 0.0579], ["Si", 0.2001, 0.9022, 0.0595], ["Si", 0.2994, 0.602, 0.0588], ["Si", 0.4014, 0.3051, 0.0576], ["Si", 0.4995, 0.0029, 0.0603], ["Si", 0.5996, 0.6978, 0.0581], ["Si", 0.6988, 0.3989, 0.0558], ["Si", 0.801, 0.0973, 0.0593], ["Si", 0.9016, 0.7951, 0.0596], ["Si", 0.9976, 0.4962, 0.0569], ["C", 0.1534, 0.0507, 0.0295], ["C", 0.4519, 0.1496, 0.0302], ["C", 0.3484, 0.4573, 0.0287], ["C", 0.6482, 0.5495, 0.0239], ["C", 0.5496, 0.8548, 0.0322], ["C", 0.8556, 0.9451, 0.0318], ["C", 0.7488, 0.2409, 0.0276], ["C", 0.0466, 0.3452, 0.0251], ["C", 0.9479, 0.6482, 0.0283], ["C", 0.2489, 0.7552, 0.0307], ["Si", 0.0066, 0.9839, 0.0021], ["Si", 0.3023, 0.1054, 0.0001], ["Si", 0.2026, 0.4057, 0.9972], ["Si", 0.4778, 0.5327, 0.9939], ["Si", 0.3969, 0.8203, 0.003], ["Si", 0.703, 0.897, 0.0048], ["Si", 0.6024, 0.1691, 0.9987], ["Si", 0.9014, 0.2613, 0.9964], ["Si", 0.7981, 0.6215, 0.9954], ["Si", 0.1031, 0.6989, 0.0011], ["O", 0.7408, 0.6006, 0.4683], ["O", 0.0386, 0.4653, 0.6672], ["P", 0.5352, 0.234, 0.5279], ["O", 0.7521, 0.3436, 0.8331], ["P", 0.6939, 0.3622, 0.8722], ["O", 0.4462, 0.3567, 0.5349], ["O", 0.4463, 0.1356, 0.6393], ["Hf", 0.4817, 0.0207, 0.5957], ["O", 0.6092, 0.5325, 0.3729], ["O", 0.5794, 0.8364, 0.596], ["O", 0.6355, 0.215, 0.8826], ["O", 0.9461, 0.725, 0.5528], ["N", 0.7891, 0.4358, 0.8987], ["O", 0.0587, 0.6288, 0.3984], ["P", 0.8854, 0.402, 0.6628], ["O", 0.2997, 0.9062, 0.6162], ["O", 0.8439, 0.3401, 0.4659], ["O", 0.1139, 0.5238, 0.4587], ["O", 0.0315, 0.4012, 0.9296], ["Hf", 0.8293, 0.7464, 0.5038], ["P", 0.3852, 0.7015, 0.4567], ["O", 0.6939, 0.4987, 0.779], ["N", 0.7506, 0.2353, 0.3752], ["N", 0.3777, 0.2589, 0.9076], ["P", 0.5314, 0.7642, 0.5608], ["O", 0.5248, 0.6872, 0.4331], ["P", 0.9646, 0.0722, 0.512], ["O", 0.5849, 0.1507, 0.5607], ["O", 0.178, 0.0586, 0.3739], ["P", 0.7849, 0.1129, 0.4055], ["O", 0.054, 0.843, 0.9801], ["O", 0.2017, 0.519, 0.6153], ["N", 0.0896, 0.0658, 0.5983], ["N", 0.274, 0.2576, 0.9747], ["P", 0.8273, 0.3445, 0.5086], ["O", 0.8542, 0.5642, 0.9569], ["P", 0.4704, 0.262, 0.8729], ["O", 0.4226, 0.2008, 0.8394], ["O", 0.3216, 0.0983, 0.5628], ["P", 0.168, 0.1445, 0.5656], ["O", 0.7209, 0.8381, 0.4578], ["O", 0.9092, 0.2183, 0.5262], ["N", 0.1194, 0.0644, 0.528], ["P", 0.6883, 0.7012, 0.4399], ["O", 0.4415, 0.3851, 0.7289], ["Hf", 0.0711, 0.9596, 0.4363], ["O", 0.2103, 0.5246, 0.5227], ["P", 0.1918, 0.4532, 0.655], ["N", 0.0618, 0.7947, 0.6129], ["O", 0.9602, 0.1175, 0.9788], ["O", 0.5293, 0.8477, 0.3713], ["P", 0.7814, 0.1397, 0.6866], ["O", 0.3708, 0.5496, 0.4715], ["O", 0.7481, 0.9689, 0.3883], ["O", 0.4849, 0.3784, 0.6634], ["O", 0.1598, 0.2979, 0.5659], ["O", 0.765, 0.6809, 0.4027], ["O", 0.4472, 0.6913, 0.9799], ["Hf", 0.6577, 0.4138, 0.7292], ["O", 0.0495, 0.3483, 0.3726], ["O", 0.8679, 0.9552, 0.5216], ["P", 0.6833, 0.2841, 0.457], ["O", 0.435, 0.8848, 0.5476], ["O", 0.4542, 0.1515, 0.3717], ["N", 0.2508, 0.7353, 0.4355], ["N", 0.4509, 0.4571, 0.9548], ["O", 0.3363, 0.4473, 0.3725], ["P", 0.1494, 0.9257, 0.6102], ["P", 0.1023, 0.6679, 0.4391], ["O", 0.9051, 0.245, 0.6741], ["O", 0.5365, 0.2177, 0.9609], ["O", 0.8083, 0.6976, 0.6126], ["O", 0.7441, 0.7687, 0.9799], ["O", 0.9712, 0.0799, 0.4714], ["O", 0.015, 0.8712, 0.3859], ["O", 0.818, 0.3237, 0.962], ["P", 0.4243, 0.4815, 0.6962], ["O", 0.2624, 0.7636, 0.3695], ["Hf", 0.309, 0.4658, 0.571], ["O", 0.4458, 0.635, 0.5663], ["Hf", 0.3249, 0.9946, 0.5055], ["N", 0.703, 0.1338, 0.441], ["O", 0.243, 0.3183, 0.4792], ["P", 0.8685, 0.1334, 0.7611], ["N", 0.7987, 0.284, 0.765], ["O", 0.3505, 0.9596, 0.9804], ["O", 0.1552, 0.5585, 0.9804], ["O", 0.8364, 0.4169, 0.6256], ["P", 0.4092, 0.3065, 0.947], ["P", 0.8839, 0.429, 0.933], ["O", 0.8098, 0.4707, 0.6942], ["O", 0.5423, 0.42, 0.8673], ["P", 0.8112, 0.4105, 0.7956], ["O", 0.9441, 0.1072, 0.405], ["O", 0.4686, 0.134, 0.5003], ["O", 0.6661, 0.2325, 0.7013], ["N", 0.8506, 0.0699, 0.7227], ["N", 0.2355, 0.2942, 0.6516], ["O", 0.5928, 0.3805, 0.4385], ["O", 0.4132, 0.8086, 0.4851], ["N", 0.0038, 0.7707, 0.4609], ["O", 0.6654, 0.029, 0.9813], ["N", 0.669, 0.2841, 0.5034], ["P", 0.3907, 0.2838, 0.6403], ["P", 0.2344, 0.4657, 0.4851], ["O", 0.8592, 0.4772, 0.5255], ["O", 0.4178, 0.3396, 0.6016], ["O", 0.7446, 0.0481, 0.6564], ["O", 0.945, 0.4726, 0.8013], ["O", 0.2432, 0.0096, 0.458], ["P", 0.9295, 0.7387, 0.5931], ["O", 0.5476, 0.5765, 0.701], ["O", 0.6528, 0.7428, 0.5346], ["N", 0.2826, 0.5397, 0.6827]]}, "structure_after_r2scan": {"lattice_angstrom": [[8.708, 4.354, 0.0], [-4.354, 8.708, 0.0], [0.0, 0.0, 37.022]], "sites_fractional": [["Si", 0.0303, 0.9955, 0.3574], ["Si", 0.3171, 0.1035, 0.3499], ["Si", 0.1944, 0.4016, 0.352], ["Si", 0.4804, 0.4931, 0.3499], ["Si", 0.4016, 0.802, 0.3472], ["Si", 0.6743, 0.8989, 0.3515], ["Si", 0.5999, 0.1987, 0.3507], ["Si", 0.9074, 0.2963, 0.3522], ["Si", 0.7615, 0.5954, 0.3572], ["Si", 0.1135, 0.7196, 0.3611], ["C", 0.2506, 0.2509, 0.3232], ["C", 0.3538, 0.954, 0.3204], ["C", 0.4456, 0.6469, 0.3214], ["C", 0.5476, 0.3472, 0.3225], ["C", 0.6487, 0.049, 0.322], ["C", 0.7475, 0.7496, 0.3263], ["C", 0.8446, 0.4537, 0.3274], ["C", 0.9568, 0.1436, 0.3247], ["C", 0.054, 0.851, 0.3232], ["C", 0.1441, 0.5572, 0.3262], ["Si", 0.1011, 0.1979, 0.294], ["Si", 0.1993, 0.9003, 0.2932], ["Si", 0.2927, 0.6005, 0.294], ["Si", 0.3985, 0.2989, 0.2932], ["Si", 0.5014, 0.0013, 0.2921], ["Si", 0.5986, 0.6983, 0.2936], ["Si", 0.6991, 0.4006, 0.2945], ["Si", 0.8046, 0.0978, 0.2945], ["Si", 0.9024, 0.8006, 0.2955], ["Si", 0.9977, 0.5045, 0.296], ["C", 0.15, 0.05, 0.2646], ["C", 0.45, 0.15, 0.2646], ["C", 0.35, 0.45, 0.2646], ["C", 0.65, 0.55, 0.2646], ["C", 0.55, 0.85, 0.2646], ["C", 0.85, 0.95, 0.2646], ["C", 0.75, 0.25, 0.2646], ["C", 0.05, 0.35, 0.2646], ["C", 0.95, 0.65, 0.2646], ["C", 0.25, 0.75, 0.2646], ["Si", 0.0, 0.0, 0.2352], ["Si", 0.3, 0.1, 0.2352], ["Si", 0.2, 0.4, 0.2352], ["Si", 0.5, 0.5, 0.2352], ["Si", 0.4, 0.8, 0.2352], ["Si", 0.7, 0.9, 0.2352], ["Si", 0.6, 0.2, 0.2352], ["Si", 0.9, 0.3, 0.2352], ["Si", 0.8, 0.6, 0.2352], ["Si", 0.1, 0.7, 0.2352], ["C", 0.25, 0.25, 0.2058], ["C", 0.35, 0.95, 0.2058], ["C", 0.45, 0.65, 0.2058], ["C", 0.55, 0.35, 0.2058], ["C", 0.65, 0.05, 0.2058], ["C", 0.75, 0.75, 0.2058], ["C", 0.85, 0.45, 0.2058], ["C", 0.95, 0.15, 0.2058], ["C", 0.05, 0.85, 0.2058], ["C", 0.15, 0.55, 0.2058], ["Si", 0.1, 0.2, 0.1764], ["Si", 0.2, 0.9, 0.1764], ["Si", 0.3, 0.6, 0.1764], ["Si", 0.4, 0.3, 0.1764], ["Si", 0.5, 1.0, 0.1764], ["Si", 0.6, 0.7, 0.1764], ["Si", 0.7, 0.4, 0.1764], ["Si", 0.8, 0.1, 0.1764], ["Si", 0.9, 0.8, 0.1764], ["Si", 1.0, 0.5, 0.1764], ["C", 0.15, 0.05, 0.147], ["C", 0.45, 0.15, 0.147], ["C", 0.35, 0.45, 0.147], ["C", 0.65, 0.55, 0.147], ["C", 0.55, 0.85, 0.147], ["C", 0.85, 0.95, 0.147], ["C", 0.75, 0.25, 0.147], ["C", 0.05, 0.35, 0.147], ["C", 0.95, 0.65, 0.147], ["C", 0.25, 0.75, 0.147], ["Si", 0.0, 0.0, 0.1176], ["Si", 0.3, 0.1, 0.1176], ["Si", 0.2, 0.4, 0.1176], ["Si", 0.5, 0.5, 0.1176], ["Si", 0.4, 0.8, 0.1176], ["Si", 0.7, 0.9, 0.1176], ["Si", 0.6, 0.2, 0.1176], ["Si", 0.9, 0.3, 0.1176], ["Si", 0.8, 0.6, 0.1176], ["Si", 0.1, 0.7, 0.1176], ["C", 0.25, 0.25, 0.0882], ["C", 0.35, 0.95, 0.0882], ["C", 0.45, 0.65, 0.0882], ["C", 0.55, 0.35, 0.0882], ["C", 0.65, 0.05, 0.0882], ["C", 0.75, 0.75, 0.0882], ["C", 0.85, 0.45, 0.0882], ["C", 0.95, 0.15, 0.0882], ["C", 0.05, 0.85, 0.0882], ["C", 0.15, 0.55, 0.0882], ["Si", 0.0995, 0.1999, 0.0581], ["Si", 0.2004, 0.9015, 0.0596], ["Si", 0.2993, 0.6024, 0.0593], ["Si", 0.4017, 0.3036, 0.0581], ["Si", 0.4996, 0.0023, 0.0601], ["Si", 0.6, 0.6995, 0.0588], ["Si", 0.6991, 0.3989, 0.0562], ["Si", 0.8, 0.098, 0.059], ["Si", 0.9016, 0.7961, 0.0599], ["Si", 0.9975, 0.4967, 0.0574], ["C", 0.1529, 0.05, 0.0297], ["C", 0.4516, 0.1499, 0.0298], ["C", 0.3488, 0.4565, 0.0295], ["C", 0.6498, 0.5521, 0.0258], ["C", 0.5489, 0.854, 0.032], ["C", 0.8552, 0.9452, 0.032], ["C", 0.7461, 0.2427, 0.0266], ["C", 0.0452, 0.3448, 0.0256], ["C", 0.9485, 0.6488, 0.029], ["C", 0.2491, 0.7539, 0.0308], ["Si", 0.006, 0.9832, 0.0025], ["Si", 0.3021, 0.1023, 0.0008], ["Si", 0.2004, 0.4061, 0.9992], ["Si", 0.4853, 0.5325, 0.9978], ["Si", 0.3966, 0.8163, 0.0031], ["Si", 0.7033, 0.8968, 0.0052], ["Si", 0.5992, 0.1669, 0.9975], ["Si", 0.901, 0.2611, 0.9966], ["Si", 0.7985, 0.6228, 0.9976], ["Si", 0.1026, 0.6986, 0.0017], ["O", 0.828, 0.5833, 0.4654], ["O", 0.1226, 0.4594, 0.6653], ["P", 0.6079, 0.2022, 0.5278], ["O", 0.743, 0.3813, 0.8335], ["P", 0.6816, 0.3902, 0.8722], ["O", 0.517, 0.3227, 0.5362], ["O", 0.5051, 0.0993, 0.6358], ["Hf", 0.5465, 0.9831, 0.5927], ["O", 0.6161, 0.5359, 0.3723], ["O", 0.658, 0.8078, 0.5931], ["O", 0.6133, 0.2433, 0.879], ["O", 0.0289, 0.7132, 0.5477], ["N", 0.7719, 0.4533, 0.9013], ["O", 0.1056, 0.612, 0.4014], ["P", 0.9723, 0.3937, 0.6685], ["O", 0.366, 0.8683, 0.6121], ["O", 0.909, 0.3217, 0.4658], ["O", 0.1737, 0.5113, 0.4625], ["O", 0.0248, 0.4176, 0.9234], ["Hf", 0.9118, 0.7362, 0.4989], ["P", 0.4529, 0.6654, 0.4563], ["O", 0.7816, 0.5358, 0.7798], ["N", 0.7583, 0.2249, 0.3753], ["N", 0.3681, 0.3033, 0.9083], ["P", 0.612, 0.7363, 0.5573], ["O", 0.5955, 0.6548, 0.4355], ["P", 0.0416, 0.058, 0.5074], ["O", 0.6567, 0.1181, 0.5605], ["O", 0.1886, 0.0504, 0.3759], ["P", 0.8033, 0.0984, 0.4029], ["O", 0.0535, 0.8421, 0.9808], ["O", 0.2842, 0.5029, 0.6139], ["N", 0.1616, 0.0346, 0.594], ["N", 0.2747, 0.2607, 0.9755], ["P", 0.8991, 0.3235, 0.5085], ["O", 0.8571, 0.5622, 0.9596], ["P", 0.4536, 0.3044, 0.8722], ["O", 0.3874, 0.2527, 0.8396], ["O", 0.3946, 0.0661, 0.5598], ["P", 0.2431, 0.1168, 0.5625], ["O", 0.789, 0.8177, 0.4539], ["O", 0.9879, 0.1988, 0.5242], ["N", 0.1944, 0.0429, 0.524], ["P", 0.757, 0.6767, 0.438], ["O", 0.5336, 0.4033, 0.734], ["Hf", 0.1353, 0.9518, 0.4311], ["O", 0.2791, 0.5049, 0.5255], ["P", 0.2734, 0.434, 0.6522], ["N", 0.1188, 0.7696, 0.6119], ["O", 0.9614, 0.1175, 0.9794], ["O", 0.5346, 0.8446, 0.3713], ["P", 0.8787, 0.1445, 0.6986], ["O", 0.4363, 0.5188, 0.474], ["O", 0.7562, 0.9567, 0.3873], ["O", 0.5476, 0.3073, 0.6724], ["O", 0.242, 0.2698, 0.5658], ["O", 0.8117, 0.6521, 0.3989], ["O", 0.4436, 0.6831, 0.9803], ["Hf", 0.7486, 0.436, 0.7316], ["O", 0.0517, 0.3465, 0.3728], ["O", 0.9415, 0.9427, 0.5157], ["P", 0.7477, 0.269, 0.4582], ["O", 0.5096, 0.8541, 0.5451], ["O", 0.458, 0.1488, 0.3721], ["N", 0.3281, 0.6885, 0.4313], ["N", 0.4902, 0.4355, 0.9613], ["O", 0.3418, 0.4453, 0.3723], ["P", 0.2161, 0.8931, 0.606], ["P", 0.1723, 0.6487, 0.4386], ["O", 0.0027, 0.2437, 0.6851], ["O", 0.5199, 0.1891, 0.9577], ["O", 0.8832, 0.6415, 0.6037], ["O", 0.7435, 0.767, 0.9809], ["O", 0.0474, 0.075, 0.4666], ["O", 0.0316, 0.8513, 0.3875], ["O", 0.8272, 0.3213, 0.96], ["P", 0.5119, 0.4496, 0.6946], ["O", 0.2684, 0.7726, 0.3706], ["Hf", 0.393, 0.4398, 0.5703], ["O", 0.5309, 0.6046, 0.5634], ["Hf", 0.3955, 0.9655, 0.5011], ["N", 0.7573, 0.1178, 0.4425], ["O", 0.295, 0.2977, 0.4821], ["P", 0.9557, 0.1665, 0.7737], ["N", 0.8707, 0.3087, 0.7764], ["O", 0.3495, 0.9564, 0.9809], ["O", 0.1544, 0.5563, 0.9811], ["O", 0.8989, 0.3862, 0.6344], ["P", 0.4114, 0.304, 0.9491], ["P", 0.8803, 0.4371, 0.9332], ["O", 0.9139, 0.4771, 0.7005], ["O", 0.532, 0.4561, 0.8673], ["P", 0.8611, 0.4386, 0.8058], ["O", 0.9627, 0.0839, 0.3979], ["O", 0.5415, 0.1065, 0.4993], ["O", 0.7651, 0.2454, 0.7112], ["N", 0.9411, 0.0878, 0.7376], ["N", 0.3029, 0.2723, 0.6482], ["O", 0.6584, 0.3707, 0.4415], ["O", 0.4723, 0.7779, 0.484], ["N", 0.0872, 0.7649, 0.4606], ["O", 0.6683, 0.0282, 0.9813], ["N", 0.741, 0.26, 0.5047], ["P", 0.4614, 0.25, 0.6403], ["P", 0.2939, 0.4459, 0.4874], ["O", 0.9329, 0.452, 0.5267], ["O", 0.5059, 0.3272, 0.6059], ["O", 0.8376, 0.0425, 0.6717], ["O", 0.9828, 0.4849, 0.8248], ["O", 0.3128, 0.9809, 0.4537], ["P", 0.0026, 0.7051, 0.5878], ["O", 0.6403, 0.5386, 0.6892], ["O", 0.7326, 0.7223, 0.5311], ["N", 0.3709, 0.5079, 0.6808]]}, "definitions": "The barrier for holes is the channel's valence edge less the insulator's, and that for electrons is the insulator's conduction edge less the channel's. By our own rule, the glass's valence edge passes over one filled level for every 20 anions, which in oxides usually puts it 0.2 to 0.7 eV under the highest, and with nitrogen can put it further. Its conduction edge passes over up to as many empty levels that are spread over fewer than ten atoms.", "notes_on_the_results": {"why_null": "Most of this design's stacks have no gap, so charge can cross their interfaces and pin the line-up. The mean barriers are left null, as are those of each stack with no gap."}, "run_times": ["r²SCAN and HSE06 on the channel's crystal in our DFT code (8 atoms): 9 s on 16 vCPUs (AMD EPYC).", "melt, quench and vibrations of the glass with PET-MAD, 6 runs (111 atoms): 1,717 to 2,786 s each on 4 vCPUs (AMD EPYC).", "r²SCAN relaxation of the glass in our DFT code, 4 runs (111 atoms): 376 to 580 s each on 16 vCPUs (AMD EPYC).", "levels of the glass in our DFT code, once with HSE06 and twice with dielectric-dependent PBE0, 4 runs (111 atoms): 298 to 375 s each on 16 vCPUs (AMD EPYC, Intel Xeon).", "r²SCAN relaxation of the glass in our DFT code, with no result, 2 runs: 558 to 807 s each on 16 vCPUs (AMD EPYC).", "melt and quench of the insulator on the channel with PET-MAD, 10 runs (244 atoms): 829 to 1,654 s each on 16 vCPUs (AMD EPYC, Intel Xeon).", "r²SCAN relaxation of the stack in our DFT code, 10 runs (244 atoms): 167 to 463 s each on 16 vCPUs (AMD EPYC, Intel Xeon)."]}